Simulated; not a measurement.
{"formula": "La5CuS8", "space_group": "I-4", "property": "Bader charges", "method": {"name": "r²SCAN, with Bader's analysis of the density", "program": "our DFT code", "known_error": "In our tests on over 100 crystals, our DFT code's and VASP's mean charges of an element differed by 0.01 e in the median, and by about 0.3 e at most, in perchlorates, where our DFT code's match a calculation with all the electrons."}, "notes": ["A Bader charge is not an oxidation state: in a salt it's usually smaller, and in an alloy it also counts how the atoms share the space.", "Our own script averages the atoms' charges, and gives any maximum of the density on a bond between two like atoms of a non-metal or metalloid to those atoms.", "The remaining notes are on the crystal's structure and ground state.", "r²SCAN puts Cu's and Ag's filled d levels too high, so such a compound's gap is typically 0.6 to 1.1 eV too narrow, and can close."], "values": {"mean_charges_e": {"La": 1.9, "Cu": 0.59, "S": -1.26}, "mean_basin_volumes_Å3": {"La": 20.3, "Cu": 15.5, "S": 26.4}}, "structure": {"cell": {"a": 8.612, "c": 8.863}, "sites": [["La", "2a", 0, 0, 0], ["La", "8g", 0.1329, 0.2497, 0.6167], ["Cu", "2c", 0, 0.5, 0.25], ["S", "8g", 0.062, 0.1955, 0.2934], ["S", "8g", 0.0787, 0.3163, 0.9295]], "relaxed_in": "r²SCAN", "starting_structure": "a calculated one from the Alexandria database"}, "ground_state": {"method": "r²SCAN", "program": "our DFT code", "energy_above_hull_meV_per_atom": 103, "magnetic_order": "none"}, "run_times": {"this_property": ["Our DFT code, r²SCAN single point with Bader charges (14 atoms, 108 k-points): 24 s on 4 vCPUs (AMD EPYC)."]}}